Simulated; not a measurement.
{"formula": "ZrRuSi", "space_group": "P-62m", "property": "electric field gradients and quadrupole couplings", "method": {"name": "r²SCAN", "program": "dft", "known_error": "In our tests on 74 crystals, 83 quadrupole couplings of various elements lay typically 10% from the measured ones, and within 25% four times in five, though small ones can be far off."}, "notes": ["The gradients are for atoms at rest. Vzz is the tensor's principal value of largest size. A coupling is the size of eQVzz/h, for the isotope's tabulated quadrupole moment Q (Stone, IAEA, INDC(NDS)-0833, 2021). A site's number counts its element's sites in the structure's order.", "The remaining notes are on the crystal's structure and ground state.", "A real form can lie above another if it is made at high pressure or temperature. DFT can also misrank two forms, as r²SCAN puts rutile above anatase, and hcp Co above bcc."], "caution": "Some of these results are doubtful; see the notes after them.", "structure": {"cell": {"a": 6.676, "c": 3.701}, "sites": [["Zr", "3f", 0.4146, 0, 0], ["Ru", "3g", 0.7558, 0, 0.5], ["Si", "1a", 0, 0, 0], ["Si", "2d", "1/3", "2/3", 0.5]], "relaxed_in": "r²SCAN", "starting_structure": "a measured one from the Crystallography Open Database"}, "values": {"sites": {"Zr": {"Vzz_1e21_V_per_m2": -2.17, "asymmetry": 0.11, "isotope": "91Zr", "quadrupole_coupling_size_MHz": 9.24, "highest_NQR_line_MHz": 2.77}, "Ru": {"Vzz_1e21_V_per_m2": 3.76, "asymmetry": 0.2, "Vzz_axis": "along c", "isotope": "101Ru", "quadrupole_coupling_size_MHz": 41.8, "highest_NQR_line_MHz": 12.4}, "Si1": {"Vzz_1e21_V_per_m2": -1.51, "asymmetry": 0.0}, "Si2": {"Vzz_1e21_V_per_m2": -0.27, "asymmetry": 0.0}}}, "ground_state": {"method": "r²SCAN", "program": "dft", "energy_above_hull_meV_per_atom": 10, "magnetic_order": "none"}, "notes_on_the_results": {"notes": ["By Löwdin's projections, Ru's d orbitals hold 7.42 electrons, and dxy + dx²−y² − (dxz + dyz)/2 − dz² is −0.19, with z along the axis of Vzz. These counts move charge from anions to cations, so they compare only between sites with like neighbours, and to about 0.03 electron. A positive imbalance makes Vzz more positive, but uneven p orbitals, which aren't counted, often outweigh it.", "At Zr, Si1 and Si2, a coarser mesh of k-points may change the gradient by up to a quarter, or by 0.04 × 10²¹ V/m² where it is small.", "The remaining notes are on the crystal's structure and ground state.", "The crystal lies 10 meV per atom above another structure of this formula, one built by analogy with a form of HfRuSi, in space group Ima2."]}, "run_times": {"this_property": ["r²SCAN single point with electric field gradients (9 atoms, 3,168 k-points): 18 s on 16 vCPUs (Intel Xeon).", "r²SCAN single point with electric field gradients (9 atoms, 1,700 k-points): 13 s on 4 vCPUs (AMD EPYC).", "r²SCAN single point (9 atoms, 832 k-points): 12 s on 4 vCPUs (AMD EPYC).", "Together these used 6.5 vCPU-minutes."]}}